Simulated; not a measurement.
{"formula": "Tl4Y3NpSe8", "space_group": "R-3m", "property": "Bader charges", "method": {"name": "r²SCAN+rVV10, with Bader's analysis of the density", "program": "our DFT code", "known_error": "In our tests on over 100 crystals, our DFT code's and VASP's mean charges of an element differed by 0.01 e in the median, and by about 0.3 e at most, in perchlorates, where our DFT code's match a calculation with all the electrons."}, "notes": ["A Bader charge is not an oxidation state: in a salt it's usually smaller, and in an alloy it also counts how the atoms share the space.", "Our own script averages the atoms' charges, and gives any maximum of the density on a bond between two like atoms of a non-metal or metalloid to those atoms.", "The values leave out spin–orbit coupling.", "The remaining notes are on the crystal's structure and ground state.", "A partly filled 5f shell has several states in r²SCAN, and a calculation can end in one that is up to 0.1 eV per atom above the lowest, with another gap and another ranking of the magnetic orders.", "The ground state's moments on neptunium are the spins alone, without the orbital moments that spin–orbit coupling brings. The real moments on neptunium, and their order, may be quite different, or they may vanish.", "r²SCAN puts the filled 5f levels of neptunium too high and the empty ones too low, so the real gap may be much wider than r²SCAN's.", "With spin–orbit coupling a gap in r²SCAN+rVV10 is usually too narrow, so it needn't be nearer the real one than the gap without.", "r²SCAN+rVV10 can choose the wrong magnetic order, or give one to a crystal that really has none."], "caution": "The crystal's structure or ground state is in some doubt; see the notes after the results.", "values": {"mean_charges_e": {"Tl": 0.57, "Y": 1.95, "Np": 1.78, "Se": -1.24}, "mean_basin_volumes_Å3": {"Tl": 30.7, "Y": 15.4, "Np": 21.9, "Se": 34.0}}, "structure": {"cell": {"a": 8.348, "c": 23.018}, "sites": [["Tl", "3a", 0, 0, 0], ["Tl", "9e", 0.5, 0, 0], ["Y", "9d", 0.5, 0, 0.5], ["Np", "3b", 0, 0, 0.5], ["Se", "6c", 0, 0, 0.2353], ["Se", "18h", 0.1638, 0.8362, 0.0975]], "relaxed_in": "r²SCAN+rVV10", "starting_structure": "a calculated one from the Alexandria database"}, "ground_state": {"method": "r²SCAN+rVV10", "program": "our DFT code", "energy_above_hull_meV_per_atom": 2, "magnetic_order": "ferromagnetic", "kind_of_order_is_decided_in_this_method": false}, "notes_on_the_results": {"notes": ["The remaining notes are on the crystal's structure and ground state.", "The magnetic order is undecided, since the lowest states are too close to rank with confidence.", "The magnetic order is in doubt, since the runs that ranked the orders may have filled the orbitals differently."]}, "run_times": {"this_property": ["Our DFT code, r²SCAN+rVV10 single point with Bader charges (16 atoms, 108 k-points, spin-polarised): 82 s on 16 vCPUs (Intel Xeon)."]}}